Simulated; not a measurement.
{"formula": "NaTlRuF6", "space_group": "P312", "property": "relaxed structure and formation energy", "method": {"name": "r²SCAN", "program": "our DFT code", "known_error": "On oxides and halides in our tests, it missed measured formation enthalpies by 0.07 eV per atom and volumes by 1% on average. Its competing phases and elements may have used any of our builds. Put on one zero, their energies agreed within 0.13 meV per atom in nine of ten, but about one magnetic run in fifty ended in another state."}, "notes": ["A learned potential took the relaxation's first steps, and DFT finished it. No distortion of lower symmetry was looked for, except any that an order of spins or orbitals brings, so the crystal may be unstable against one.", "The values with spin–orbit coupling rest on a further run, with no atom moved and the spins started along c. All the others leave it out. In our tests on six compounds, our DFT code and VASP differed by 0.01 eV per atom on average in the coupling's effect on the formation energy.", "The hull is built from a list of measured and predicted phases of these elements, in the same method. Most of those were relaxed by a learned potential and then loosely by DFT, which in a few left the potential's cell as it was.", "In our tests the cohesive energies of 22 transition metals missed by 0.4 eV per atom on average, and a compound carries its elements' errors in proportion.", "Without spin–orbit coupling, which lowers free atoms of Tl, Pb, Bi and Po, the cohesive energy is too high.", "The formation energy is relative to bcc Na, hcp Tl, hcp Ru and F₂ molecules.", "Our list of phases has no other structure of this formula, so none was compared.", "The magnetic orders were compared without spin–orbit coupling, which is strong on Ru, and can change which is lowest.", "r²SCAN can choose the wrong magnetic order, or give one to a crystal that really has none."], "caution": "Some of these results are doubtful; see the notes after them.", "structure": {"cell": {"a": 5.679, "c": 5.793}, "sites": [["Na", "1a", 0, 0, 0], ["Tl", "1d", "1/3", "2/3", 0.5], ["Ru", "1e", "2/3", "1/3", 0], ["F", "6l", 0.3818, 0.0603, 0.81]], "relaxed_in": "r²SCAN", "before_relaxation": {"source": "a calculated one from the Alexandria database", "space_group": "P312", "cell": {"a": 5.822, "c": 5.729}, "sites": [["Na", "1a", 0, 0, 0], ["Tl", "1d", "1/3", "2/3", 0.5], ["Ru", "1e", "2/3", "1/3", 0], ["F", "6l", 0.3822, 0.0617, 0.8073]]}}, "values": {"formation_energy_eV_per_atom": -2.269, "energy_above_hull_meV_per_atom": 28, "cohesive_energy_eV_per_atom": 3.91, "band_gap_eV": 0.57, "gap_is_direct": true, "least_direct_gap_eV": 0.57, "density_g_per_cm3": 4.54, "volume_Å3_per_atom": 17.98, "magnetic_order": "ferromagnetic", "kind_of_order_is_decided_in_this_method": false, "net_moment_μB_per_formula_unit": 2.0, "formation_energy_with_spin_orbit_eV_per_atom": -2.248, "band_gap_with_spin_orbit_eV": 0.56, "dimensions_of_bonding": 3, "is_polar": false, "nearest_neighbours_Å": {"Ru–F": 1.93, "Na–F": 2.3, "Tl–F": 2.77}, "neighbours": {"Na": "6 F at 2.30 Å [NaF₆ octahedron, angles 71 to 99°]", "Tl": "6 F at 2.77 Å [TlF₆ octahedron, angles 83 to 104°]", "Ru": "6 F at 1.93 Å [RuF₆ octahedron]", "F": "1 Ru at 1.93 Å, 1 Na at 2.30 Å and 1 Tl at 2.77 Å"}, "shortest_distances_of_other_pairs_Å": {"Na–Ru": 3.28}, "lowest_mixture_of_other_formulas": [{"formula": "Na2RuF6", "space_group": "P4_2/mnm", "share_of_atoms": 0.5, "formation_energy_eV_per_atom": -2.527, "structure_is_by_analogy": true}, {"formula": "Tl2RuF6", "space_group": "P-3m1", "share_of_atoms": 0.5, "formation_energy_eV_per_atom": -2.069, "structure_is_from": "OQMD"}], "energy_above_that_mixture_meV_per_atom": 28}, "notes_on_the_results": {"notes": ["Another state ties with parallel spins, which are shown by convention.", "Through its 6 F, Na shares edges with 3 Ru, and corners with 6 Tl. Through its 6 F, Tl shares corners with 6 Na and 6 Ru. Through its 6 F, Ru shares edges with 3 Na, and corners with 6 Tl.", "The magnetic order is undecided, since the lowest states are too close to rank with confidence.", "A distortion to a lower symmetry strains the crystal by up to 0.6% and shifts atoms by up to 0.04 Å, which is averaged out in the structure that is given. Before that averaging, Ru has 6 F (4 at 1.92 and 2 at 1.95 Å).", "The band gap is direct, at L. Both edges of the gap belong to the minority spin.", "Spin–orbit coupling changes the gap by at most a third, and on average narrows the direct gaps by under a third of the least one, so the bands are taken not to be inverted by it.", "Without a U, the gap in r²SCAN of a compound with moments on an open d shell can be several times too narrow."]}, "run_times": {"relaxation_and_ground_state": ["The learned potential PET-MAD, first guess at the structure, which DFT may not use (9 atoms): 17 s on 4 vCPUs (Intel Xeon).", "Our DFT code, r²SCAN single point, 8 runs (spin-polarised): from 22 s (9 atoms, 4×4×4 k-mesh) to 45 s (9 atoms, 192 k-points, light settings) on 4 vCPUs (Intel Xeon), summing to 4.4 min.", "Our DFT code, r²SCAN relaxation, 2 runs (9 atoms, spin-polarised): 64 s (9×9×9 k-mesh, 2 steps) and 1.9 min (7×7×7 k-mesh, 9 steps) on 16 vCPUs (Intel Xeon).", "Our DFT code, r²SCAN single point, 3 runs (9 atoms, light settings): from 20 s (5×5×5 k-mesh) to 26 s (81 k-points, spin-polarised) on 4 vCPUs (Intel Xeon), summing to 66 s.", "Our DFT code, r²SCAN single point, 5 runs (spin-polarised): from 13 s (9 atoms, 240 k-points) to 55 s (36 atoms, 48 k-points, light settings) on 16 vCPUs (Intel Xeon), summing to 2.4 min.", "Our DFT code, r²SCAN relaxation, 6 runs (spin-polarised): from 30 s (9 atoms, 5×5×5 k-mesh, 9 steps) to 2.9 min (36 atoms, 96 k-points, 2 steps) on 16 vCPUs (Intel Xeon), summing to 8.2 min.", "Our DFT code, r²SCAN single point with band energies, 3 runs (9 atoms, 240 k-points, spin-polarised): from 23 s (bands at 30 k-points) to 62 s (bands at 215 k-points) on 16 vCPUs (Intel Xeon), summing to 2.0 min.", "Our DFT code, r²SCAN single point with band energies (9 atoms, 72 k-points, bands at 19 k-points, spin-polarised): 42 s on 4 vCPUs (Intel Xeon).", "Our DFT code, r²SCAN+SOC single point with band energies, 2 runs (9 atoms, 72 k-points): 32 s (with a search for the band edges over many further k-points) and 33 s (bands at 19 k-points) on 16 vCPUs (Intel Xeon).", "Together these used 4.9 vCPU-hours."]}}